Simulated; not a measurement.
{"material": "amorphous La₄₉Si₂₃Zr₁₆Sc₁₂ oxide", "nominal_atomic_percent": {"La": 18.18, "O": 62.89, "Sc": 4.45, "Si": 8.53, "Zr": 5.94}, "how_its_cells_were_made": "The learned potential PET-MAD-S 1.6 cooled 6 melts of about 100 atoms (starting temperature 3500 to 4400 K) at 77 to 98 K/ps, with its pressure corrected to DFT's, to 45% of their starting temperature, and then to 300 K in a few ps. VASP, in r²SCAN+rVV10 without spin, then relaxed each glass's atoms and volume at 0 K. Springs kept the hot anions from pairing. So fast a quench leaves more disorder than a real glass has, and the composition may really crystallise or unmix.", "cell": "Number 3 of 6. One cell's values scatter about the glass's.", "atoms_in_the_cell": {"La": 18, "O": 63, "Sc": 4, "Si": 9, "Zr": 6}, "structure": {"method": "A learned potential's quench, last relaxed in r²SCAN+rVV10 by our DFT code.", "cubic_cell_side_angstrom": 11.299, "positions_angstrom": {"La": [[6.03, 0.26, 6.99], [6.61, 6.15, 10.11], [4.75, 9.98, 2.21], [1.76, 5.77, 7.24], [0.31, 3.75, 9.7], [9.79, 1.29, 7.37], [1.95, 0.85, 7.92], [10.65, 0.42, 11.23], [10.61, 6.39, 4.2], [9.94, 9.47, 5.86], [6.65, 0.53, 10.96], [7.61, 4.04, 5.3], [8.78, 8.71, 1.32], [4.44, 8.89, 9.02], [2.21, 9.05, 5.95], [5.01, 6.41, 6.76], [5.28, 3.55, 1.85], [3.03, 6.17, 11.26]], "O": [[5.43, 2.47, 6.14], [1.25, 2.34, 0.52], [10.43, 2.02, 4.93], [7.65, 1.12, 5.62], [4.95, 0.8, 3.59], [8.91, 8.14, 4.1], [3.08, 7.74, 7.51], [2.64, 0.29, 1.9], [6.98, 10.78, 1.89], [2.76, 4.16, 1.7], [3.24, 2.04, 9.49], [2.46, 8.34, 10.23], [3.64, 4.2, 6.94], [6.47, 9.99, 4.81], [6.59, 6.25, 5.14], [4.16, 3.98, 4.31], [0.6, 0.16, 3.77], [0.01, 7.35, 6.46], [0.68, 2.96, 7.22], [5.18, 7.54, 0.31], [2.5, 8.98, 1.4], [1.21, 4.93, 4.97], [1.35, 6.46, 2.42], [6.1, 2.22, 8.95], [0.08, 4.25, 2.08], [9.26, 11.09, 3.94], [9.82, 3.55, 0.15], [4.38, 6.12, 2.32], [2.82, 2.03, 5.62], [6.48, 7.91, 8.26], [1.59, 10.86, 10.72], [6.36, 10.43, 9.15], [0.41, 10.78, 6.72], [6.15, 4.6, 7.97], [9.27, 7.88, 7.87], [1.61, 2.5, 3.28], [0.69, 5.67, 11.23], [9.31, 5.7, 6.22], [10.86, 9.87, 1.48], [9.1, 4.62, 3.64], [4.81, 1.59, 0.73], [8.25, 3.06, 7.37], [10.88, 5.64, 8.4], [7.92, 4.11, 9.68], [4.03, 10.36, 11.09], [8.68, 1.64, 9.96], [3.24, 6.87, 5.09], [3.74, 10.58, 7.33], [11.29, 1.34, 9.22], [7.49, 2.82, 0.7], [6.76, 5.62, 1.36], [10.13, 1.62, 2.29], [2.37, 4.64, 9.36], [0.47, 8.66, 4.21], [4.44, 6.17, 9.15], [6.33, 8.02, 2.56], [7.45, 2.54, 3.24], [10.13, 6.63, 1.72], [8.63, 10.55, 7.55], [2.97, 10.13, 4.0], [4.85, 4.33, 10.92], [8.08, 7.82, 10.62], [8.78, 10.32, 10.71]], "Sc": [[2.85, 5.61, 3.66], [3.02, 1.14, 0.05], [0.89, 3.03, 5.27], [7.03, 8.05, 4.44]], "Si": [[10.44, 0.89, 3.74], [10.08, 6.58, 7.34], [1.43, 3.26, 1.86], [7.1, 3.37, 8.42], [2.53, 9.61, 11.19], [8.48, 3.02, 10.74], [5.7, 6.79, 1.68], [4.06, 3.17, 5.72], [0.2, 5.84, 1.43]], "Zr": [[1.09, 9.72, 2.72], [4.22, 3.83, 9.12], [2.94, 0.86, 3.75], [7.17, 0.47, 3.83], [9.06, 3.35, 2.19], [8.04, 9.16, 9.04]]}}, "density": {"method": "The volume that VASP's r²SCAN+rVV10 gave after the learned potential's quench.", "known_error": "It was 4% from the measured density (root mean square) in 45 oxide glasses and dense films.", "g_per_cm3": 5.17}, "thermal_conductivity": {"method": "Calculated by the harmonic theory of Allen and Feldman, in r²SCAN+rVV10 without spin, by our plane-wave PAW DFT code. That relaxed the cell's atoms again at its volume, to 0.003 eV/Å, and found its force constants by perturbation theory, at 500 eV and Γ. They were interpolated to 4×4×4 wavevectors, with the long-ranged forces of the Born charges. A mode's diffusivity sums its couplings to the others by the heat flux, and we gave that sum's delta function a Gaussian's standard deviation of 1 meV, which is four spacings of the lower half of the modes. The modes have Bose–Einstein statistics, and the structure is frozen at every temperature. Anharmonicity, the long free paths of sound waves, any electrons' heat and a film's interfaces are left out.", "known_error": "It usually reads low, and it failed its check on films. For about 55 bulk oxide glasses at room temperature, it gave a median 0.8 of the measured value, and 0.65 to 1.1 for eight in ten. About a quarter of those were measured as diffusivities, which we multiplied by our own heat capacities. For 19 oxide and nitride films the median was 0.8 too, but that range was 0.5 to 1.6, and it predicted the changes between one laboratory's films no better than assuming none. In–Zn and In–Ga–Zn oxides read 0.45 to 0.75, and no oxide of Hf or Zr could be checked. Other temperatures are nearly unchecked, and the cold values can be much lower still, as Si₃N₄'s was at 100 K.", "cautions": ["Some of these results are doubtful; see the notes after them."], "at_300_k_w_per_m_k": 0.742, "along_x_y_and_z_at_300_k_w_per_m_k": [0.719, 0.736, 0.771], "by_temperature_w_per_m_k": {"100 K": 0.401, "150 K": 0.541, "200 K": 0.635, "250 K": 0.699, "300 K": 0.742, "400 K": 0.795, "500 K": 0.824, "600 K": 0.841}, "notes_on_the_results": {"cautions": ["In this cell, the Bragg reflections are near or over our limit for a glass, so there may be some crystalline order."]}}, "dielectric_response": {"method": "Perturbation theory in r²SCAN+rVV10 by our DFT code, on a shifted 2×2×2 mesh, with the ions' part from the harmonic modes at Γ. One soft mode can dominate that part in a cell.", "known_error": "These weren't themselves checked against measurements. In 356 oxide cells both constants were a median 2% above those of a method in VASP, whose static constant erred by about 25% against measured oxides. That one was 1.6 to 1.8 times too high for five of nine films with much La or Zr, and only 0.4 to 0.6 of the four highest measured constants, those of Nb₂O₅, SrTa₂O₆, LaLuO₃ and a bismuth borate.", "electronic_dielectric_constant": 3.84, "static_dielectric_constant": 19.3, "mean_born_charges_e": {"La": 4.1, "O": -2.32, "Sc": 3.56, "Si": 3.22, "Zr": 4.82}}, "run_times": ["r²SCAN+rVV10 relaxation, perturbation theory with a field and Allen–Feldman sums in our DFT code (100 atoms): 582 s on 16 vCPUs (AMD EPYC)."]}